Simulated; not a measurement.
{"formula": "PbYGaCl6", "space_group": "P4_2nm", "property": "relaxed structure and formation energy", "method": {"name": "r²SCAN+rVV10", "program": "dft"}, "notes": ["A learned potential took the relaxation's first steps, and DFT finished it. No distortion of lower symmetry was looked for, except any that an order of spins or orbitals brings, so the crystal may be unstable against one.", "The values with spin–orbit coupling rest on a further run, with no atom moved. All the others leave it out. In our tests on four compounds of Pb, formation energies lay 0.12 eV per atom below measured enthalpies on average without the coupling, and 0.03 below with it.", "The hull is built from a list of measured and predicted phases of these elements, in the same method. Most of those were relaxed by a learned potential and then loosely by DFT, which in a few left the potential's cell as it was.", "In our tests the cohesive energies of 22 transition metals missed by 0.4 eV per atom on average, and a compound carries its elements' errors in proportion.", "Without spin–orbit coupling, which lowers free atoms of Tl, Pb, Bi and Po, the cohesive energy is too high.", "A label such as Cl1 counts that element's sites, in the structure's order.", "Our list of phases has no other structure of this formula, so none was compared.", "The gap of a halide in r²SCAN+rVV10 is typically 25 to 35% too narrow, by our tests.", "With spin–orbit coupling a gap in r²SCAN+rVV10 is usually too narrow, so it needn't be nearer the real one than the gap without."], "structure": {"cell": {"a": 6.611, "c": 12.743}, "sites": [["Pb", "2a", 0, 0, 0], ["Y", "2a", 0, 0, 0.3344], ["Ga", "2a", 0, 0, 0.667], ["Cl", "4c", 0.1881, 0.1881, 0.1793], ["Cl", "4c", 0.1927, 0.1927, 0.4866], ["Cl", "4c", 0.2181, 0.2181, 0.8385]], "relaxed_in": "r²SCAN+rVV10", "before_relaxation": {"source": "a calculated one from the Alexandria database", "space_group": "P4_2nm", "cell": {"a": 6.733, "c": 12.887}, "sites": [["Pb", "2a", 0, 0, 0], ["Y", "2a", 0, 0, 0.335], ["Ga", "2a", 0, 0, 0.6669], ["Cl", "4c", 0.1848, 0.1848, 0.1793], ["Cl", "4c", 0.1926, 0.1926, 0.4855], ["Cl", "4c", 0.2202, 0.2202, 0.8397]]}}, "values": {"formation_energy_eV_per_atom": -1.806, "energy_above_hull_meV_per_atom": 94, "cohesive_energy_eV_per_atom": 3.84, "band_gap_eV": 3.5, "gap_is_direct": true, "least_direct_gap_eV": 3.5, "density_g_per_cm3": 3.45, "volume_Å3_per_atom": 30.94, "magnetic_order": "none", "formation_energy_with_spin_orbit_eV_per_atom": -1.769, "band_gap_with_spin_orbit_eV": 2.85, "least_direct_gap_with_spin_orbit_eV": 2.93, "dimensions_of_bonding": 3, "is_polar": true, "nearest_neighbours_Å": {"Y–Cl": 2.64, "Pb–Cl": 2.88, "Ga–Cl": 2.92}, "neighbours": {"Pb": "6 Cl (4 at 2.88 and 2 at 2.90 Å) [PbCl₆ octahedron, angles 75 to 98°]", "Y": "6 Cl (2 at 2.64 and 4 at 2.65 Å) [YCl₆ octahedron, angles 83 to 95°]", "Ga": "6 Cl (4 at 2.92 and 2 at 2.99 Å) [GaCl₆ octahedron, angles 76 to 99°]", "Cl1": "1 Y at 2.65 Å, 1 Pb at 2.88 Å and 1 Ga at 2.92 Å", "Cl2": "1 Y at 2.65 Å, 1 Pb at 2.88 Å and 1 Ga at 2.92 Å", "Cl3": "1 Y at 2.64 Å, 1 Pb at 2.90 Å and 1 Ga at 2.99 Å"}, "lowest_mixture_of_other_formulas": [{"formula": "YCl3", "space_group": "Cmcm", "share_of_atoms": 0.444, "formation_energy_eV_per_atom": -2.705, "structure_is_from": "our own calculations"}, {"formula": "PbCl2", "space_group": "Pnma", "share_of_atoms": 0.333, "formation_energy_eV_per_atom": -1.464, "structure_is_from": "the Materials Project"}, {"formula": "GaCl2", "space_group": "C2/m", "share_of_atoms": 0.167, "formation_energy_eV_per_atom": -1.258, "structure_is_by_analogy": true}, {"formula": "Ga", "share_of_atoms": 0.056}], "energy_above_that_mixture_meV_per_atom": 94}, "notes_on_the_results": {"notes": ["Through its 6 Cl, Pb shares edges with 1 Y and 1 Ga, and corners with 4 Y and 4 Ga. Through its 6 Cl, Y shares edges with 1 Pb and 1 Ga, and corners with 4 Pb and 4 Ga. Through its 6 Cl, Ga shares edges with 1 Pb and 1 Y, and corners with 4 Pb and 4 Y.", "The formation energy is relative to fcc Pb, hcp Y (ferromagnetic in r²SCAN+rVV10, unlike the real metal; the moments lower that metal by about 40 meV per Y atom), α-Ga and Cl₂ molecules.", "The YCl₃ in the mixture lies 29 meV per atom below a measured form, which is in space group C2/m (COD 1528118).", "The GaCl₂ in the mixture lies 30 meV per atom below a measured form, which is in space group Pnna (COD 2107309).", "No moments survive from a start with parallel spins.", "The band gap is direct, at Γ."], "on_the_method": {"known_error": "On compounds with a large volume per atom in our tests, it missed measured formation enthalpies by 0.06 eV per atom and volumes by 1.7% on average. Its competing phases and elements may have used any of our builds. Put on one zero, their energies agreed within 0.13 meV per atom in nine of ten, but about one magnetic run in fifty ended in another state."}}, "run_times": {"relaxation_and_ground_state": ["The learned potential PET-MAD, first guess at the structure, which DFT may not use (18 atoms): 10 s on 4 vCPUs (Intel Xeon).", "r²SCAN+rVV10 single point, 2 runs (18 atoms): 17 s (18 k-points) and 27 s (16 k-points, spin-polarised) on 4 vCPUs (Intel Xeon).", "r²SCAN+rVV10 relaxation, 2 runs (18 atoms): 11 s (16 k-points, 7 steps) and 14 s (64 k-points, 2 steps) on 16 vCPUs.", "r²SCAN+rVV10 single point with band energies (18 atoms, 16 k-points, bands at 30 k-points): 13 s on 16 vCPUs (Intel Xeon).", "r²SCAN+rVV10 single point with band energies (18 atoms, 16 k-points, bands at 11 k-points): 26 s on 4 vCPUs (Intel Xeon).", "r²SCAN+rVV10+SOC single point with band energies, 2 runs (18 atoms, 18 k-points): 23 s (with a search for the band edges over many further k-points) and 28 s (bands at 11 k-points) on 16 vCPUs (Intel Xeon).", "Together these used 29 vCPU-minutes."]}}